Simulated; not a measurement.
{"formula": "HfS2", "space_group": "P6_3/mmc", "property": "phonon spectrum", "method": {"name": "harmonic phonons by finite displacements in r²SCAN+rVV10", "program": "Our DFT code for the forces and phonopy 4.13 for the interpolation, with our own scripts for the force constants and sums", "known_error": "In our tests of r²SCAN, 11 of 136 crystals with a measured structure had an imaginary mode, and in 7 crystals whose lowest mode was at 20i to 73i cm⁻¹, VASP's lay within 9 cm⁻¹ of it."}, "notes": ["The force constants are from frozen waves at 8 distinct wavevectors, on a superlattice that is at least 12 Å across.", "The LO–TO splitting is from Born charges and ε∞ found by perturbation theory in our DFT code with r²SCAN.", "The zone's boundary is listed only where a wave doubles the cell.", "The dispersion's lines are in the reciprocal axes of the conventional cell, and run from Γ up to the wave that doubles the primitive cell. A point with * is interpolated, which is least sure for the lowest branches, and can make a real mode imaginary. At ζ = 0 the longitudinal modes have their shift for that direction.", "A negative frequency is an imaginary one.", "The values leave out spin–orbit coupling.", "The remaining notes are on the crystal's structure and ground state.", "The gap in r²SCAN+rVV10 is typically 20 to 30% too narrow, by our tests."], "caution": "Some of these results are doubtful; see the notes after them.", "values": {"has_imaginary_modes": true, "most_imaginary_frequency_cm-1": -15, "most_imaginary_at": "Γ", "highest_frequency_cm-1": 339, "optical_frequencies_at_gamma_cm-1": [-15, -15, 37, 155, 155, 159, 159, 262, 262, 263, 263, 313, 327, 334, 334], "frequencies_at_zone_boundary_cm-1": {"A": [-10, -10, -10, -10, 26, 26, 157, 157, 157, 157, 262, 262, 262, 262, 328, 328, 334, 334], "M": [56, 58, 82, 82, 149, 154, 216, 217, 251, 252, 262, 267, 278, 290, 302, 315, 338, 339], "L": [57, 57, 82, 82, 151, 151, 216, 216, 251, 251, 264, 264, 283, 283, 310, 310, 339, 339]}, "dispersion_cm-1": {"(ζ, 0, 0)": {"ζ = 0": [-15, -15, 0, 0, 0, 37, 155, 155, 159, 262, 262, 263, 263, 313, 316, 327, 334, 334], "ζ = 1/8*": [15, 37, 39, 43, 62, 63, 172, 174, 240, 260, 261, 263, 268, 310, 317, 324, 330, 332], "ζ = 1/4*": [37, 52, 62, 64, 111, 114, 205, 206, 252, 252, 255, 263, 291, 308, 309, 321, 324, 331], "ζ = 3/8*": [53, 57, 77, 78, 140, 145, 221, 221, 246, 247, 253, 261, 288, 297, 305, 317, 334, 337], "ζ = 1/2": [56, 58, 82, 82, 149, 154, 216, 217, 251, 252, 262, 267, 278, 290, 302, 315, 338, 339]}, "(ζ, ζ, 0)": {"ζ = 0": [-15, -15, 0, 0, 0, 37, 155, 155, 159, 262, 262, 263, 263, 313, 316, 327, 334, 334], "ζ = 1/6": [41, 51, 75, 76, 121, 125, 216, 218, 249, 255, 255, 257, 301, 304, 312, 319, 321, 326], "ζ = 1/4*": [53, 55, 107, 108, 142, 147, 237, 242, 249, 251, 260, 263, 294, 298, 304, 310, 331, 331], "ζ = 1/3": [54, 55, 135, 135, 138, 138, 249, 249, 256, 256, 261, 261, 297, 297, 306, 306, 328, 328], "ζ = 1/2": [56, 58, 82, 82, 149, 154, 216, 217, 251, 252, 262, 267, 278, 290, 302, 315, 338, 339]}, "(0, 0, ζ)": {"ζ = 0": [-15, -15, 0, 0, 0, 37, 155, 155, 159, 159, 262, 262, 263, 263, 327, 329, 334, 334], "ζ = 1/8*": [-14, -14, -3, -3, 7, 36, 155, 155, 159, 159, 262, 262, 263, 263, 327, 329, 334, 334], "ζ = 1/4*": [-14, -14, -6, -6, 14, 34, 156, 156, 158, 158, 262, 262, 263, 263, 328, 329, 334, 334], "ζ = 3/8*": [-12, -12, -8, -8, 20, 31, 156, 156, 158, 158, 262, 262, 263, 263, 328, 328, 334, 334], "ζ = 1/2": [-10, -10, -10, -10, 26, 26, 157, 157, 157, 157, 262, 262, 262, 262, 328, 328, 334, 334]}}, "density_of_states": {"bin_width_cm-1": 20, "percent_of_modes": [0, 2, 11, 3, 5, 3, 3, 6, 1, 1, 3, 5, 17, 7, 8, 11, 13], "percent_imaginary": "<0.1"}, "mean_frequency_cm-1": null, "zero_point_energy_meV_per_atom": null, "vibrational_entropy_J_per_K_mol_atoms": null, "isochoric_heat_capacity_J_per_K_mol_atoms": null}, "measured": ["Measured on HfS2 (P-3m1): highest zone-centre phonon 338 cm⁻¹ (Raman at room temperature).", "Measured on HfS2 (1T, P-3m1): highest zone-centre phonon 337.4 cm⁻¹ (single crystal, 300 K, Raman scattering)."], "structure": {"cell": {"a": 3.63, "c": 12.9}, "sites": [["Hf", "2a", 0, 0, 0], ["S", "4f", "1/3", "2/3", 0.1114]], "relaxed_in": "r²SCAN+rVV10", "starting_structure": "a calculated one from the Alexandria database"}, "ground_state": {"method": "r²SCAN+rVV10", "program": "our DFT code", "energy_above_hull_meV_per_atom": 26, "magnetic_order": "none"}, "notes_on_the_results": {"notes": ["There are imaginary modes at 2 of the 8 wavevectors that were calculated. The lowest calculated mode is 15i cm⁻¹ at Γ. It has 72% of its kinetic energy on Hf and 28% on S, and moves the atoms mostly perpendicular to c. So the crystal would probably distort at 0 K, unless zero-point motion prevents it. Heat can make such a structure stable, which harmonic phonons can't show.", "The optical frequencies at Γ are without the shift of the longitudinal modes, which takes none above the highest.", "The sums over the modes don't count as values, since they need every mode to be real. With every imaginary mode taken as a real one of the same size, the sums over the zone give a mean frequency of 213 cm⁻¹, a zero-point energy of 39.7 meV per atom, and at 298 K an entropy of 29.9 and a heat capacity of 22.5 J/(K·mol of atoms).", "The remaining notes are on the crystal's structure and ground state.", "The crystal lies 26 meV per atom above another structure of this formula, in space group P-3m1."]}, "run_times": {"this_property": ["Our DFT code, r²SCAN+rVV10 single point (6 atoms, 432 k-points): 14 s on 4 vCPUs (AMD EPYC).", "Our DFT code, r²SCAN+rVV10 single point, 24 runs: from 15 s (6 atoms, 432 k-points) to 96 s (36 atoms, 72 k-points) on 16 vCPUs (AMD EPYC), summing to 17 min.", "Our DFT code, r²SCAN DFPT permittivity and Born charges with their ground state (6 atoms, 192 k-points, 576-point k-mesh for the density and further k-points of its own for the field's response): 57 s on 4 vCPUs (AMD EPYC).", "phonopy, phonon spectrum and thermal properties from given force constants (6 atoms): 2 s on 4 vCPUs (AMD EPYC).", "phonopy, phonon density of states from given force constants (6 atoms): 2 s on 4 vCPUs (AMD EPYC).", "phonopy, phonon dispersion from given force constants (6 atoms): 1 s on 4 vCPUs (AMD EPYC).", "Together these used 4.5 vCPU-hours."]}}